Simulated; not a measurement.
{"formula": "Rb3BiPu3Se8", "space_group": "C2/m", "property": "electric field gradients and quadrupole couplings", "method": {"name": "r²SCAN+rVV10", "program": "dft", "known_error": "In our tests on 74 crystals, none a known magnet or with a U, 83 quadrupole couplings lay typically 10% from the measured ones, but small ones can be far off, and in four salts with nearly degenerate d orbitals Fe's Mössbauer splittings were mostly 1.6 to 3 times too large."}, "notes": ["The gradients are for atoms at rest. Vzz is the tensor's principal value of largest size. A coupling is the size of eQVzz/h, for the isotope's tabulated quadrupole moment Q (Stone, IAEA, INDC(NDS)-0833, 2021, and for Bi arXiv:2503.19488). A site's number counts its element's sites in the structure's order. The gradients are calculated with harder PAW data than usual, which can change the gradients at elements other than Bi by about a tenth.", "Spin–orbit coupling is left out, which can move the gradients at and beside Bi and Pu. In our tests it moved some heavy elements' by next to nothing, and Bi's in Bi₂Se₃ by over half.", "The gradients are those of the magnetic state, whose order, uneven filling of the orbitals or slight distortion can give a site a gradient or an asymmetry that the structure's symmetry forbids. Where it makes a site's atoms differ, the largest is given. An NQR line leaves out the hyperfine field of that order, which would split it.", "The remaining notes are on the crystal's structure and ground state.", "A partly filled 5f shell has several states in r²SCAN, and a calculation can end in one that is up to 0.1 eV per atom above the lowest, with another gap and another ranking of the magnetic orders.", "r²SCAN puts the filled 5f levels of plutonium too high and the empty ones too low, which can close a gap, and then makes its magnetic order unreliable.", "r²SCAN+rVV10 can give a metal moments that are too large, or that the real one lacks, and can choose the wrong order."], "caution": "Some of these results are doubtful; see the notes after them.", "values": {"sites": {"Rb1": {"Vzz_1e21_V_per_m2": -4.23, "asymmetry": 0.53, "isotope": "87Rb", "quadrupole_coupling_size_MHz": 13.7, "highest_NQR_line_MHz": 7.15}, "Rb2": {"Vzz_1e21_V_per_m2": -4.52, "asymmetry": 0.43, "isotope": "87Rb", "quadrupole_coupling_size_MHz": 14.6, "highest_NQR_line_MHz": 7.51}, "Bi": {"Vzz_1e21_V_per_m2": -10.2, "asymmetry": 0.29, "Vzz_axis": "at 53° to its shortest bond (to Se)", "isotope": "209Bi", "quadrupole_coupling_size_MHz": 104, "highest_NQR_line_MHz": 17.2}, "Pu1": {"Vzz_1e21_V_per_m2": null}, "Pu2": {"Vzz_1e21_V_per_m2": null}, "Se1": {"Vzz_1e21_V_per_m2": 1.85, "asymmetry": 0.62}, "Se2": {"Vzz_1e21_V_per_m2": 12.7, "asymmetry": 0.08}, "Se3": {"Vzz_1e21_V_per_m2": 14.1, "asymmetry": 0.05}}}, "structure": {"cell": {"a": 14.611, "b": 8.544, "c": 9.327, "beta": 121.17}, "sites": [["Rb", "2a", 0, 0, 0], ["Rb", "4e", 0.25, 0.25, 0], ["Bi", "2d", 0, 0.5, 0.5], ["Pu", "2c", 0, 0, 0.5], ["Pu", "4f", 0.25, 0.25, 0.5], ["Se", "4i", 0.2296, 0, 0.6923], ["Se", "4i", 0.2634, 0, 0.2993], ["Se", "8j", 0.0181, 0.2446, 0.3041]], "relaxed_in": "r²SCAN+rVV10", "starting_structure": "a calculated one from the Alexandria database"}, "ground_state": {"method": "r²SCAN+rVV10", "program": "dft", "energy_above_hull_meV_per_atom": 11, "magnetic_order": "ferromagnetic", "kind_of_order_is_decided_in_this_method": false}, "notes_on_the_results": {"notes": ["In 10²¹ V/m², Vzz comes out as +15.2 (asymmetry 0.28) at Pu1 and −14.3 (asymmetry 0.88) at Pu2. That isn't given as a value, since the f shell may be partly filled, and this calculation can't be relied on for which of its orbitals are filled.", "By Löwdin's projections, Bi's p orbital along the axis of Vzz holds 0.77 electrons, and the two across it 0.71 each on average. These counts move charge from anions to cations, so they compare only between sites with like neighbours, and to about 0.03 electron. In our tests an imbalance of under 0.2 electron followed the gradient poorly.", "At Rb1, Rb2, Se1, Se2 and Se3, a coarser mesh of k-points may change the gradient by up to a quarter, or by 0.04 × 10²¹ V/m² where it is small.", "Where the asymmetry is near 1, Vzz's sign and axis say little.", "The remaining notes are on the crystal's structure and ground state.", "The ground state's moments on plutonium are the spins alone, without the orbital moments that spin–orbit coupling brings. The real moments on plutonium, and their order, may be quite different, or they may vanish.", "The magnetic order is undecided, since the lowest states are too close to rank with confidence.", "Spin–orbit coupling takes the ground state's density of states at the Fermi level from 0.50 to 0.84 per eV per atom. So large a change may come from a sharp peak, and is then unreliable."]}, "run_times": {"this_property": ["r²SCAN+rVV10 single point with electric field gradients, with its SCF unconverged (15 atoms, 400 k-points, spin-polarised, 800 eV cutoff): 28 min on 32 vCPUs (Intel Xeon).", "r²SCAN+rVV10 single point with electric field gradients, with its SCF unconverged (15 atoms, 192 k-points, spin-polarised, 800 eV cutoff): 48 min on 16 vCPUs (Intel Xeon).", "r²SCAN+rVV10 single point with electric field gradients (15 atoms, 400 k-points, spin-polarised, 800 eV cutoff): 27 min on 32 vCPUs (Intel Xeon).", "r²SCAN+rVV10 single point with electric field gradients (15 atoms, 192 k-points, spin-polarised, 800 eV cutoff): 34 min on 16 vCPUs (Intel Xeon).", "r²SCAN+rVV10 single point (15 atoms, 192 k-points, spin-polarised): 8.7 min on 32 vCPUs (Intel Xeon).", "Together these used 56 vCPU-hours."]}}